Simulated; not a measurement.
{"material": "amorphous SiO₂/largely crystalline HfO₂ with an oxide layer of 75% Ce and 25% Ga", "family": "dipole layers between amorphous silica and largely crystalline hafnia", "design": {"dopant": "Ce", "codopant": "Ga", "share": 25}, "added_cations_1e14_per_cm2": {"Ce": 5.44, "Ga": 1.81}, "method": "Learned potentials made this structure. NEP89 quenched the two films, and PET-MAD relaxed them, and then, with every mass set to 25 u, melted the middle of the stack at 5000 K, held it at 3200 K for 4.5 ps, cooled it to 1400 K in 9 ps and then to 100 K, and relaxed it. r²SCAN at 500 eV (PAW, Γ point, dipole correction) then relaxed it for up to 12 steps, towards 0.12 eV/Å. Atoms tagged 0 stayed where the potentials put them, and those tagged 2 moved as one body. The undoped stacks' and crystalline oxides' values were calculated beforehand in the DFT code, with the same PAW files. A threshold shift is the vacuum step of a blank, which is the same stack with a layer of HfO₂, less this stack's.", "check_against_measurements": "This method missed its check: for six elements, differences between mean shifts were 0.32 V off, where 0.25 was allowed and predicting no change gives 0.44. That supports a large change's direction, and not its size. The other quantities are unchecked. No measured shift was compared for Ce. No measured shift was compared for Ga.", "limits": "There is no silicon channel, gate metal or fixed charge, and the layer was put at the interface by hand. The potentials have no explicit long-range electrostatics. PET-MAD's energies favour large dipoles more than r²SCAN's do, so it probably exaggerates differences between layers. The slab's free faces can set its gap. The melt's height is fixed by an assumed volume for each oxide, which the added thickness mostly repeats.", "note": "This is one small glass. Its step scatters from glass to glass by 0.6 to 1.2 V, depending on the layer, so only the mean of many is a prediction. A state's shares are as the DFT code divides it among the atoms, and another division would give other shares.", "zero_of_the_shifts": "The blank only adds HfO₂ to HfO₂, which should shift nothing, yet its vacuum step lies 0.26 ± 0.05 V from that of the stack with no layer, for an unknown cause. So the zero of these shifts is unsure by about that much, and those from the blank were mostly more negative than the measured ones.", "threshold_shift_of_all_cells_V": {"mean": -0.463, "standard_error": 0.065, "cells": 123, "mean_from_the_stack_with_no_layer": -0.201}, "r2SCAN": {"vacuum_step_hafnia_less_silica_eV": -2.06, "slab_gap_eV": 1.461, "highest_filled_state_shares": {"O": 0.93, "Si": 0.03, "Hf": 0.0, "Ce": 0.02, "Ga": 0.01}, "lowest_empty_state_shares": {"O": 0.05, "Si": 0.0, "Hf": 0.0, "Ce": 0.95, "Ga": 0.0}, "threshold_shift_V": 1.286, "largest_force_left_eV_per_angstrom": 0.091, "dopants": {"Ce": {"effective_coordination_number": 4.58, "oxygen_bond_angstrom": 2.204, "share_of_its_oxygens_on_Si": 0.27, "share_of_its_oxygens_on_Hf": 0.69}, "Ga": {"effective_coordination_number": 3.91, "oxygen_bond_angstrom": 1.831, "share_of_its_oxygens_on_Si": 0.75, "share_of_its_oxygens_on_Hf": 0.25}}, "Si_O_Si_bridges": 39, "oxygens_on_one_Si": 18, "O_O_bonds": 0}, "structure_from_the_learned_potentials": {"cell_angstrom": [10.5, 10.5, 29.0], "elements": "O O O O O O Si O O O O Si O Si O O O O O O Si Si O O O Si O O Si Si O O Si O O O Si Si O O O Si O Si O Si O O O O O Si Si Si O O Si Si O Si O Si O Si O O O Si O O O Si O O O Hf O O O Hf Hf Hf O O O Hf Hf O O O O O O O O O O O Hf O O Hf O Hf O Hf O O Hf Hf O O Hf O O Hf Hf Hf O O O O O Hf Hf Hf O O O O O O Hf O O O Hf Hf O O Hf Hf O O O O O O O O Ce O O O O O O Ce O O Ce O Ce Ga Ga Ce Ce", "tags": "10001101011011010100010001101011110100110100101110011000110110110010001012112222121121221212222111111221211221212112211222212111121221121112221211111111111111111111111", "positions_angstrom": [[10.486, 5.015, 12.845], [0.661, 9.747, 8.052], [6.392, 0.08, 5.788], [7.056, 6.276, 7.677], [4.657, 0.293, 14.478], [6.728, 4.423, 9.697], [3.548, 4.322, 8.299], [2.742, 6.519, 14.071], [1.014, 5.761, 5.429], [3.861, 6.594, 11.719], [7.223, 8.398, 10.665], [2.032, 4.522, 5.728], [4.822, 8.789, 10.144], [3.824, 7.309, 13.202], [0.21, 8.219, 5.934], [8.648, 2.089, 9.339], [8.786, 9.761, 6.777], [3.589, 5.323, 9.541], [6.623, 9.384, 8.202], [3.448, 2.837, 8.946], [7.683, 5.137, 8.608], [6.267, 9.413, 9.795], [4.848, 4.446, 7.33], [6.923, 8.059, 5.852], [3.56, 4.6, 5.076], [10.13, 6.638, 9.398], [4.934, 4.244, 11.592], [0.083, 6.417, 7.841], [0.532, 9.503, 9.668], [8.781, 2.547, 7.802], [3.38, 8.868, 13.16], [2.266, 4.349, 11.672], [9.691, 1.802, 10.569], [6.315, 0.511, 10.211], [0.452, 0.403, 5.674], [0.07, 3.145, 10.818], [10.4, 6.648, 6.231], [6.131, 1.59, 6.355], [0.573, 5.738, 10.344], [3.78, 0.556, 11.849], [1.228, 3.154, 5.279], [0.663, 4.554, 11.465], [7.602, 1.926, 6.914], [0.953, 1.858, 6.24], [10.034, 8.205, 9.77], [5.069, 4.354, 5.723], [8.636, 6.018, 9.622], [1.796, 9.065, 10.528], [1.152, 8.322, 16.349], [2.431, 1.623, 6.85], [10.278, 2.245, 7.294], [5.387, 1.804, 14.42], [9.143, 0.575, 15.863], [3.51, 1.493, 8.042], [5.62, 2.829, 5.403], [5.017, 1.381, 7.508], [1.075, 1.648, 14.596], [8.907, 2.086, 13.344], [8.871, 6.285, 5.744], [3.608, 5.068, 11.158], [10.437, 0.412, 10.289], [7.275, 6.494, 6.086], [8.45, 0.988, 14.455], [3.489, 10.474, 13.325], [2.263, 4.556, 7.34], [8.531, 4.134, 7.67], [6.276, 1.955, 15.743], [10.399, 9.663, 6.607], [6.222, 5.468, 5.331], [3.064, 0.186, 8.851], [6.138, 1.87, 12.99], [7.186, 9.444, 6.666], [8.245, 3.519, 13.521], [4.034, 10.064, 23.911], [1.46, 9.174, 19.54], [10.176, 9.032, 20.204], [9.27, 2.418, 21.91], [7.53, 7.624, 23.866], [7.536, 10.067, 23.914], [5.781, 3.665, 23.494], [4.195, 4.924, 18.437], [7.532, 1.007, 22.389], [5.87, 0.665, 18.257], [7.62, 1.461, 20.158], [4.031, 2.372, 23.861], [9.809, 7.74, 16.598], [4.036, 6.252, 22.388], [9.283, 10.388, 22.1], [2.957, 0.815, 17.633], [4.03, 4.815, 23.919], [0.199, 0.772, 20.304], [2.276, 2.411, 21.908], [0.536, 4.811, 23.924], [9.278, 7.665, 21.908], [5.785, 10.389, 22.097], [4.15, 8.597, 19.1], [5.831, 3.498, 18.147], [0.367, 2.277, 18.19], [9.277, 5.531, 19.667], [7.517, 6.272, 20.295], [8.496, 3.836, 18.594], [5.785, 8.917, 23.486], [5.779, 2.415, 21.906], [2.39, 6.817, 15.988], [7.531, 4.816, 23.923], [9.468, 2.369, 19.699], [4.12, 6.276, 20.247], [0.526, 2.369, 23.864], [9.28, 3.666, 23.498], [5.87, 7.587, 19.69], [5.784, 5.136, 22.104], [4.086, 0.969, 20.28], [7.533, 6.255, 22.394], [4.01, 3.464, 19.832], [6.841, 4.848, 15.716], [2.287, 8.914, 23.486], [0.537, 6.249, 22.391], [7.356, 3.269, 16.793], [0.066, 4.038, 20.066], [2.292, 7.661, 21.902], [7.525, 2.373, 23.866], [4.04, 7.622, 23.859], [9.284, 5.139, 22.111], [2.486, 7.513, 19.681], [4.033, 1.003, 22.386], [9.111, 5.191, 14.265], [0.386, 6.873, 20.273], [4.031, 8.029, 16.086], [9.692, 6.199, 17.91], [0.541, 7.62, 23.858], [7.166, 9.076, 19.796], [2.284, 5.133, 22.101], [9.284, 8.918, 23.491], [2.739, 3.566, 17.61], [6.357, 8.771, 17.128], [0.534, 10.06, 23.917], [5.646, 2.123, 19.695], [7.546, 10.005, 18.081], [1.595, 3.028, 15.302], [2.281, 10.385, 22.098], [0.532, 1.001, 22.391], [2.282, 3.665, 23.494], [2.437, 6.246, 18.122], [5.786, 7.664, 21.902], [9.237, 3.776, 15.904], [0.221, 0.848, 15.73], [8.462, 1.304, 17.203], [5.722, 6.304, 18.111], [8.778, 9.544, 16.205], [9.376, 8.86, 18.485], [2.329, 1.945, 19.33], [0.041, 2.084, 13.43], [7.881, 6.061, 12.772], [8.609, 1.627, 11.793], [4.222, 2.905, 14.434], [8.507, 6.909, 15.313], [2.167, 0.632, 14.005], [6.121, 2.43, 11.004], [3.991, 5.273, 16.244], [0.498, 5.836, 15.678], [6.04, 6.755, 15.839], [5.393, 7.146, 13.652], [6.58, 6.54, 11.444], [3.312, 3.594, 15.777], [3.401, 9.884, 10.431], [4.314, 9.896, 17.144], [0.405, 4.161, 17.139]]}, "structure_after_r2SCAN": {"cell_angstrom": [10.5, 10.5, 29.0], "elements": "O O O O O O Si O O O O Si O Si O O O O O O Si Si O O O Si O O Si Si O O Si O O O Si Si O O O Si O Si O Si O O O O O Si Si Si O O Si Si O Si O Si O Si O O O Si O O O Si O O O Hf O O O Hf Hf Hf O O O Hf Hf O O O O O O O O O O O Hf O O Hf O Hf O Hf O O Hf Hf O O Hf O O Hf Hf Hf O O O O O Hf Hf Hf O O O O O O Hf O O O Hf Hf O O Hf Hf O O O O O O O O Ce O O O O O O Ce O O Ce O Ce Ga Ga Ce Ce", "tags": "10001101011011010100010001101011110100110100101110011000110110110010001012112222121121221212222111111221211221212112211222212111121221121112221211111111111111111111111", "positions_angstrom": [[10.457, 4.944, 12.798], [0.661, 9.747, 8.052], [6.392, 0.08, 5.788], [7.056, 6.276, 7.677], [4.659, 0.17, 14.408], [6.721, 4.433, 9.696], [3.548, 4.322, 8.299], [2.72, 6.426, 13.977], [1.014, 5.761, 5.429], [3.869, 6.545, 11.662], [7.26, 8.446, 10.664], [2.032, 4.522, 5.728], [4.853, 8.733, 10.146], [3.801, 7.245, 13.141], [0.21, 8.219, 5.934], [8.632, 2.065, 9.33], [8.786, 9.761, 6.777], [3.614, 5.324, 9.534], [6.623, 9.384, 8.202], [3.448, 2.837, 8.946], [7.683, 5.137, 8.608], [6.274, 9.419, 9.784], [4.848, 4.446, 7.33], [6.923, 8.059, 5.852], [3.56, 4.6, 5.076], [10.129, 6.629, 9.39], [4.906, 4.165, 11.581], [0.083, 6.417, 7.841], [0.544, 9.475, 9.656], [8.781, 2.547, 7.802], [3.348, 8.79, 13.094], [2.254, 4.306, 11.636], [9.694, 1.758, 10.538], [6.248, 0.507, 10.188], [0.452, 0.403, 5.674], [0.051, 3.112, 10.783], [10.4, 6.648, 6.231], [6.131, 1.59, 6.355], [0.571, 5.712, 10.321], [3.764, 0.5, 11.816], [1.228, 3.154, 5.279], [0.654, 4.514, 11.42], [7.602, 1.926, 6.914], [0.953, 1.858, 6.24], [10.033, 8.188, 9.775], [5.069, 4.354, 5.723], [8.629, 6.019, 9.626], [1.809, 9.013, 10.504], [1.142, 8.191, 16.312], [2.431, 1.623, 6.85], [10.278, 2.245, 7.294], [5.392, 1.673, 14.345], [9.129, 0.447, 15.813], [3.51, 1.493, 8.042], [5.62, 2.829, 5.403], [5.017, 1.381, 7.508], [1.047, 1.52, 14.519], [8.889, 1.961, 13.288], [8.871, 6.285, 5.744], [3.605, 5.014, 11.136], [10.465, 0.386, 10.282], [7.275, 6.494, 6.086], [8.435, 0.879, 14.412], [3.475, 10.388, 13.267], [2.263, 4.556, 7.34], [8.531, 4.134, 7.67], [6.266, 1.821, 15.674], [10.399, 9.663, 6.607], [6.222, 5.468, 5.331], [3.064, 0.186, 8.851], [6.175, 1.755, 12.94], [7.186, 9.444, 6.666], [8.237, 3.4, 13.455], [3.977, 9.846, 23.771], [1.41, 8.97, 19.401], [10.141, 8.824, 20.094], [9.214, 2.199, 21.769], [7.474, 7.405, 23.725], [7.48, 9.848, 23.773], [5.725, 3.446, 23.353], [4.154, 4.73, 18.322], [7.476, 0.788, 22.248], [5.816, 0.497, 18.122], [7.567, 1.234, 20.006], [3.975, 2.153, 23.72], [9.794, 7.593, 16.529], [3.98, 6.033, 22.247], [9.227, 10.169, 21.959], [2.895, 0.665, 17.486], [3.974, 4.596, 23.779], [0.143, 0.573, 20.165], [2.22, 2.192, 21.768], [0.48, 4.592, 23.783], [9.222, 7.446, 21.768], [5.729, 10.17, 21.956], [4.095, 8.39, 18.973], [5.786, 3.334, 18.052], [0.335, 2.135, 18.077], [9.217, 5.331, 19.552], [7.451, 6.072, 20.162], [8.414, 3.667, 18.524], [5.729, 8.698, 23.345], [5.722, 2.196, 21.765], [2.362, 6.687, 15.894], [7.475, 4.597, 23.783], [9.413, 2.168, 19.554], [4.073, 6.064, 20.105], [0.47, 2.15, 23.724], [9.224, 3.447, 23.358], [5.83, 7.402, 19.551], [5.728, 4.917, 21.963], [4.038, 0.764, 20.136], [7.477, 6.036, 22.253], [3.946, 3.262, 19.715], [6.81, 4.704, 15.605], [2.23, 8.695, 23.346], [0.48, 6.03, 22.251], [7.33, 3.149, 16.7], [0.013, 3.84, 19.938], [2.236, 7.442, 21.761], [7.469, 2.154, 23.726], [3.984, 7.403, 23.719], [9.228, 4.92, 21.971], [2.433, 7.311, 19.558], [3.976, 0.784, 22.246], [9.058, 5.09, 14.187], [0.348, 6.665, 20.146], [4.011, 7.878, 15.988], [9.655, 6.016, 17.806], [0.485, 7.401, 23.718], [7.118, 8.895, 19.709], [2.228, 4.914, 21.961], [9.228, 8.699, 23.351], [2.702, 3.398, 17.491], [6.342, 8.586, 17.08], [0.478, 9.842, 23.776], [5.59, 1.937, 19.57], [7.506, 9.851, 18.016], [1.565, 2.917, 15.177], [2.225, 10.166, 21.957], [0.476, 0.782, 22.25], [2.226, 3.446, 23.353], [2.362, 6.053, 17.995], [5.729, 7.445, 21.761], [9.21, 3.667, 15.839], [0.203, 0.732, 15.668], [8.448, 1.173, 17.158], [5.674, 6.115, 17.973], [8.766, 9.415, 16.145], [9.32, 8.642, 18.397], [2.273, 1.743, 19.201], [0.022, 1.933, 13.34], [7.799, 5.962, 12.749], [8.589, 1.533, 11.735], [4.213, 2.757, 14.334], [8.443, 6.792, 15.275], [2.152, 0.502, 13.975], [6.186, 2.445, 10.979], [3.937, 5.123, 16.131], [0.465, 5.728, 15.586], [6.038, 6.638, 15.739], [5.373, 7.104, 13.586], [6.56, 6.601, 11.393], [3.282, 3.45, 15.654], [3.41, 9.831, 10.392], [4.268, 9.729, 17.059], [0.405, 4.035, 17.042]]}, "run_times": ["melt and quench of 2 cells with the learned potential PET-MAD, 64 runs (167 atoms): 2,063 to 5,001 s each on 4 vCPUs (AMD EPYC, Intel Xeon).", "r²SCAN relaxation, 128 runs (167 atoms): 434 to 13,799 s each on 16 vCPUs (AMD EPYC, Intel Xeon).", "HSE06 single point, 4 runs (167 atoms): 563 to 1,136 s each on 16 vCPUs (AMD EPYC, Intel Xeon)."]}